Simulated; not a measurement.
{"formula": "ZnBeTe2", "space_group": "R3m", "property": "band gap", "method": {"name": "HSE06, without phonons or spin–orbit coupling, but for the values that name the coupling", "program": "dft", "known_error": "In our tests on 150 semiconductors to which it gave 1 to 4 eV, HSE06 missed the measured gap by 0.3 eV on average, and was up to about 1 eV too narrow in ionic ones."}, "notes": ["The change that spin–orbit coupling makes to the gap is from HSE06 made self-consistent with it.", "In our tests on 16 gaps under 4 eV, HSE06 with the coupling was 0.2 eV narrower than measured on average, and it can be 1 eV narrower in an ionic crystal.", "Coordinates of k are in the reciprocal axes of the conventional cell."], "values": {"band_gap_eV": 2.59, "gap_type": "indirect", "valence_top_at": "Γ", "conduction_bottom_at": "zone-boundary point k = (0, 0.5, 1)", "least_direct_gap_eV": 3.02, "least_direct_gap_at": "Γ", "band_gap_with_spin_orbit_eV": 2.27, "least_direct_gap_with_spin_orbit_eV": 2.71}, "structure": {"cell": {"a": 4.146, "c": 20.369}, "sites": [["Zn", "3a", 0, 0, 0], ["Be", "3a", 0, 0, 0.4988], ["Te", "3a", 0, 0, 0.1286], ["Te", "3a", 0, 0, 0.6184]], "relaxed_in": "r²SCAN+rVV10", "starting_structure": "a calculated one from the Alexandria database"}, "ground_state": {"method": "r²SCAN+rVV10", "program": "dft", "energy_above_hull_meV_per_atom": 28, "band_gap_eV": 2.14, "band_gap_with_spin_orbit_eV": 1.85, "magnetic_order": "none"}, "run_times": {"this_property": ["HSE06 single point with band energies (4 atoms, 108 k-points, bands at 1 k-point): 13 s on 16 vCPUs (AMD EPYC).", "HSE06 single point (4 atoms, 32 k-points): 6 s on 16 vCPUs (AMD EPYC).", "HSE06+SOC single point (4 atoms, 32 k-points): 14 s on 16 vCPUs (AMD EPYC).", "Together these used 8.8 vCPU-minutes."]}}